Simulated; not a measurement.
{"formula": "BaGeTe2", "space_group": "C2/c", "property": "refractive index and optical absorption", "method": {"name": "r²SCAN+rVV10 by independent particles, moved to HSE06's gap, without excitons, local fields, phonons or spin–orbit coupling", "program": "dft", "known_error": "In our tests on 54 crystals with direct gaps over 1.2 eV, it missed the refractive index measured below the gap by 3% on average, while Abbe numbers were about a quarter too high, and absorption near the edge was often only half the measured."}, "notes": ["If p, d or f levels of Te form a band edge, spin–orbit coupling mixes them, which can shrink the spread between polarisations.", "The onsets share the error of HSE06's gap. In our tests on 150 semiconductors to which it gave 1 to 4 eV, HSE06 missed the measured gap by 0.3 eV on average, and was up to about 1 eV too narrow in ionic ones.", "Coordinates of k are in the reciprocal axes of the conventional cell.", "The remaining notes are on the crystal's structure and ground state.", "The gap in r²SCAN+rVV10 is typically 20 to 30% too narrow, by our tests."], "caution": "Some of these results are doubtful; see the notes after them.", "structure": {"cell": {"a": 9.055, "b": 10.294, "c": 7.645, "beta": 121.36}, "sites": [["Ba", "4e", 0, 0.1373, 0.25], ["Ge", "4e", 0, 0.5649, 0.25], ["Te", "8f", 0.223, 0.396, 0.2202]], "relaxed_in": "r²SCAN+rVV10", "starting_structure": "a calculated one from the Alexandria database"}, "values": {"refractive_index_at_long_wavelengths": 2.9, "electronic_permittivity": 8.39, "refractive_index_at_589_nm": 3.59, "refractive_index_at_589_nm_by_polarisation": {"along b": 3.22, "at 18° from a": 3.41, "at 13° from c": 4.09}, "birefringence_at_long_wavelengths": 0.47, "birefringence_at_589_nm": 0.875, "abbe_number": null, "onset_of_direct_absorption_at_1_per_μm_eV": 2.22, "onset_above_band_gap_eV": 0.22, "onset_of_direct_absorption_at_10_per_μm_eV": 2.44, "direct_absorption_at_589_nm_per_μm": 0, "efficiency_of_an_ideal_solar_cell_0.5_μm_thick_by_direct_absorption_percent": 16.0}, "ground_state": {"method": "r²SCAN+rVV10", "program": "dft", "energy_above_hull_meV_per_atom": 141, "magnetic_order": "none"}, "notes_on_the_results": {"notes": ["Every transition is moved up by 0.35 eV, which makes the least direct gap 2.20 eV, as in HSE06. The band gap in HSE06 is 1.99 eV, and without phonons nothing is absorbed between the two.", "The transition across r²SCAN+rVV10's least direct gap, at a point near k = (0.82, 0, −0.66), is allowed: its Kane energy 2|p|²/m is 1.35 eV, as a mean over polarisations.", "Some polarisation reaches 1 per μm at 2.20 eV, and at 2.42 eV all of them do, a spread of 0.22 eV. The first polarisation lies at 20° from a and the last at 50° from c, 89° apart.", "Up to 9 eV, the mean ε₂, smoothed by 0.1 eV, has peaks of 11 at 2.7 eV and 13 at 3.7 eV.", "The mean index rises by 0.8565 from 656 to 486 nm, for an Abbe number of 3.0, which doesn't count, since the crystal absorbs at or near those wavelengths.", "Sunlight (AM1.5G) offers 14.7 mA/cm² above the band gap of 1.99 eV, of which a film 500 nm thick on a mirror, with no reflection at its front, absorbs 10.3 by direct transitions. With only the radiative loss of a perfect absorber with that gap, a film's efficiency would be 16.0%.", "Spin–orbit coupling, which is left out, narrows the least direct gap by 0.06 eV, and may move the onsets by as much."]}, "run_times": {"this_property": ["HSE06 single point with band energies (8 atoms, 36 k-points, bands at 10 k-points): 22 s on 16 vCPUs (AMD EPYC).", "r²SCAN+rVV10 single point with independent-particle optics (8 atoms, 60 k-points, 118 bands, k·p interpolation between the k-points): 67 s on 4 vCPUs (AMD EPYC).", "r²SCAN+rVV10 single point with independent-particle optics (8 atoms, 60 k-points, 1 k-point for the optics, 28 empty bands): 30 s on 4 vCPUs (AMD EPYC).", "Together these used 12 vCPU-minutes."]}}